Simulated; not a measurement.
{"formula": "MnNi5", "space_group": "Cmmm", "property": "orbital make-up of the electronic states", "method": {"name": "r²SCAN, with Löwdin's projections of the states", "program": "our DFT code", "known_error": "In our tests on 61 crystals, our DFT code and VASP agreed within 0.05 eV on a centre and 1 point on a share nine times in ten, but another choice of orbitals often changes a share by 10 to 60% of itself, and typically moves a centre by 0.1 eV, or by 0.3 for an early metal's d and 0.7 for a metal's p."}, "notes": ["Our DFT code projects the states on free atoms' orbitals, made orthogonal by Löwdin's method, and our own script averages over energy, so counts and shares are approximate.", "A shell's centre is the mean energy of the middle 80% of its filled states, over all its element's atoms, and its marks are the means around their 10% and 90% points. Its count includes its share of the bonds, so a formally empty shell has one too.", "Energies are from the Fermi level, and states are counted down to −12 eV. A shell may have gaps between its marks, so its centre is a mean and needn't be a level. Weight in a distant band can pull a mark far out, and the centre too.", "Densities of states are of both spins, and are converged to about 5%, except beside narrow peaks and in dips. Those at the Fermi level are averaged over about 0.1 eV, so beside a steep edge they take in its tail.", "The rest of the states lies in shells that aren't named, such as most elements' outer s, or in no orbital, as between the atoms. Most metals' empty p shells aren't projected on, so their neighbours' counts and shares take in part of that weight.", "The remaining notes are on the crystal's structure and ground state.", "r²SCAN can give a metal moments that are too large, or that the real one lacks, and can choose the wrong order."], "values": {"filled_shells": {"Mn 3d": {"electrons_per_atom": 5.7, "centre_eV": -2.61, "lower_mark_eV": -4.7, "upper_mark_eV": -0.8}, "Ni 3d": {"electrons_per_atom": 8.8, "centre_eV": -2.22, "lower_mark_eV": -4.2, "upper_mark_eV": -0.7}}, "states_at_the_fermi_level_per_eV_per_atom": 0.63, "mean_states_per_eV_per_atom_in_ranges_from_the_fermi_level": {"−1.5 to 0 eV": 1.84, "−0.3 to 0 eV": 0.79, "0 to 0.3 eV": 0.6, "0 to 1.5 eV": 0.53}, "shares_at_the_fermi_level_percent": {"Ni 3d": 83, "Mn 3d": 5, "the rest": 13}, "states_at_the_fermi_level_per_eV_per_atom_of_its_element": {"Mn 3d": 0.18, "Ni 3d": 0.63}}, "structure": {"cell": {"a": 3.525, "b": 10.567, "c": 3.529}, "sites": [["Mn", "2a", 0, 0, 0], ["Ni", "2c", 0.5, 0, 0.5], ["Ni", "4i", 0, 0.332, 0], ["Ni", "4j", 0, 0.1701, 0.5]], "relaxed_in": "r²SCAN", "starting_structure": "a calculated one from the Alexandria database"}, "ground_state": {"method": "r²SCAN", "program": "our DFT code", "energy_above_hull_meV_per_atom": 7, "magnetic_order": "ferromagnetic"}, "notes_on_the_results": {"notes": ["Within 1.5 eV of the Fermi level the density of states, per eV and atom and averaged over about 0.1 eV, is highest (2.71) at −1.00 eV. Within 1.5 eV of the Fermi level it is lowest (0.27) at +1.35 eV."]}, "run_times": {"this_property": ["Our DFT code, r²SCAN single point with density of states (6 atoms, 1,210 k-points, 7,600-point k-mesh for the density of states, spin-polarised): 43 s on 16 vCPUs (AMD EPYC)."]}}